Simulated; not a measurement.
{"formula": "La6AsP2Te3", "space_group": "C2/m", "property": "orbital make-up of the electronic states", "method": {"name": "r²SCAN+rVV10, with Löwdin's projections of the states", "program": "our DFT code", "known_error": "In our tests on 61 crystals, our DFT code and VASP agreed within 0.05 eV on a centre and 1 point on a share nine times in ten, but another choice of orbitals often changes a share by 10 to 60% of itself, and typically moves a centre by 0.1 eV, or by 0.3 for an early metal's d and 0.7 for a metal's p."}, "notes": ["Our DFT code projects the states on free atoms' orbitals, made orthogonal by Löwdin's method, and our own script averages over energy, so counts and shares are approximate.", "A shell's centre is the mean energy of the middle 80% of its filled states, over all its element's atoms, and its marks are the means around their 10% and 90% points. Its count includes its share of the bonds, so a formally empty shell has one too.", "Energies are from the Fermi level, and states are counted down to −12 eV, or −17 for La 5d, As 4s, As 4p, P 3p, Te 5s and Te 5p. A shell may have gaps between its marks, so its centre is a mean and needn't be a level. Weight in a distant band can pull a mark far out, and the centre too.", "Densities of states are of both spins, and are converged to about 5%, except beside narrow peaks and in dips. Those at the Fermi level are averaged over about 0.1 eV, so beside a steep edge they take in its tail.", "The rest of the states lies in shells that aren't named, such as most elements' outer s, or in no orbital, as between the atoms. Most metals' empty p shells aren't projected on, so their neighbours' counts and shares take in part of that weight.", "The d shell of La is wide enough to take in part of the neighbours' states, so its weight in the filled states and at the Fermi level can be too high.", "The f shell of La is empty in the free atom, so its count is mixed in from other states, and its weight in the filled states and at the Fermi level depends much on the projection.", "These states are calculated without spin–orbit coupling, which would split Te 5p."], "structure": {"cell": {"a": 19.504, "b": 4.383, "c": 8.979, "beta": 105.34}, "sites": [["La", "4i", 0.1624, 0, 0.1053], ["La", "4i", 0.1744, 0, 0.5654], ["La", "4i", 0.491, 0, 0.7612], ["As", "2a", 0, 0, 0], ["P", "4i", 0.3329, 0, 0.6662], ["Te", "2c", 0, 0, 0.5], ["Te", "4i", 0.3348, 0, 0.1664]], "relaxed_in": "r²SCAN+rVV10", "starting_structure": "a calculated one from the Alexandria database"}, "values": {"filled_shells": {"La 5d": {"electrons_per_atom": 2.0, "centre_eV": null, "lower_mark_eV": null, "upper_mark_eV": -0.3}, "La 4f": {"electrons_per_atom": 0.2, "centre_eV": -2.28, "lower_mark_eV": -5.2, "upper_mark_eV": -0.2}, "As 4s": {"electrons_per_atom": 1.5, "centre_eV": -10.52, "lower_mark_eV": -10.6, "upper_mark_eV": -10.4}, "As 4p": {"electrons_per_atom": 3.8, "centre_eV": -2.53, "lower_mark_eV": -3.5, "upper_mark_eV": -2.1}, "P 3p": {"electrons_per_atom": 3.8, "centre_eV": -2.64, "lower_mark_eV": -3.5, "upper_mark_eV": -2.2}, "Te 5s": {"electrons_per_atom": 1.6, "centre_eV": -11.82, "lower_mark_eV": -12.0, "upper_mark_eV": -11.5}, "Te 5p": {"electrons_per_atom": 4.4, "centre_eV": -3.52, "lower_mark_eV": -4.4, "upper_mark_eV": -2.4}}, "states_at_the_fermi_level_per_eV_per_atom": 0.43, "mean_states_per_eV_per_atom_in_ranges_from_the_fermi_level": {"−1.5 to 0 eV": 0.17, "−0.3 to 0 eV": 0.42, "0 to 0.3 eV": 0.39, "0 to 1.5 eV": 0.77}, "shares_at_the_fermi_level_percent": {"La 5d": 78, "La 4f": 11, "Te 5p": 4, "P 3p": 2, "As 4p": 1, "the rest": 4}, "states_at_the_fermi_level_per_eV_per_atom_of_its_element": {"La 5d": 0.66, "La 4f": 0.09, "As 4s": 0.002, "As 4p": 0.067, "P 3p": 0.052, "Te 5s": 0.002, "Te 5p": 0.072}}, "ground_state": {"method": "r²SCAN+rVV10", "program": "our DFT code", "energy_above_hull_meV_per_atom": 0, "magnetic_order": "none"}, "notes_on_the_results": {"notes": ["Part of La 5d lies far down, among the s bands, which pull its lower mark down to −8.3 eV, and can pull its centre too, which comes out at −2.96 eV, so neither is given as a value.", "Within 1.5 eV of the Fermi level the density of states, per eV and atom and averaged over about 0.1 eV, is highest (1.80) at the upper end of that range. Unaveraged, it is under 0.002, as in a gap or a very light band, from about −1.67 to −1.12 eV."]}, "run_times": {"this_property": ["Our DFT code, r²SCAN+rVV10 single point with density of states (12 atoms, 256 k-points, 1,800-point k-mesh for the density of states): 2.1 min on 16 vCPUs (AMD EPYC)."]}}